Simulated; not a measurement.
{"formula": "Nb2Co2Ga", "space_group": "Immm", "property": "orbital make-up of the electronic states", "method": {"name": "r²SCAN, with Löwdin's projections of the states", "program": "our DFT code", "known_error": "In our tests on 61 crystals, our DFT code and VASP agreed within 0.05 eV on a centre and 1 point on a share nine times in ten, but another choice of orbitals often changes a share by 10 to 60% of itself, and typically moves a centre by 0.1 eV, or by 0.3 for an early metal's d and 0.7 for a metal's p."}, "notes": ["Our DFT code projects the states on free atoms' orbitals, made orthogonal by Löwdin's method, and our own script averages over energy, so counts and shares are approximate.", "A shell's centre is the mean energy of the middle 80% of its filled states, over all its element's atoms, and its marks are the means around their 10% and 90% points. Its count includes its share of the bonds, so a formally empty shell has one too.", "Energies are from the Fermi level, and states are counted down to −12 eV, or −17 for Nb 4d, Ga 4s and Ga 4p. A shell may have gaps between its marks, so its centre is a mean and needn't be a level. Weight in a distant band can pull a mark far out, and the centre too.", "Densities of states are of both spins, and are converged to about 5%, except beside narrow peaks and in dips. Those at the Fermi level are averaged over about 0.1 eV, so beside a steep edge they take in its tail.", "The rest of the states lies in shells that aren't named, such as most elements' outer s, or in no orbital, as between the atoms. Most metals' empty p shells aren't projected on, so their neighbours' counts and shares take in part of that weight.", "The remaining notes are on the crystal's structure and ground state.", "r²SCAN puts the magnetic metals Cr, Fe and Co too low in energy beside many of their compounds, so one that has been made can seem unstable, most of all where that element is among its competing phases."], "structure": {"cell": {"a": 3.887, "b": 4.982, "c": 7.309}, "sites": [["Nb", "4i", 0, 0, 0.2954], ["Co", "4g", 0, 0.2706, 0], ["Ga", "2b", 0, 0.5, 0.5]], "relaxed_in": "r²SCAN", "starting_structure": "a calculated one from the Alexandria database"}, "values": {"filled_shells": {"Nb 4d": {"electrons_per_atom": 4.2, "centre_eV": -2.5, "lower_mark_eV": -5.0, "upper_mark_eV": -0.5}, "Co 3d": {"electrons_per_atom": 7.9, "centre_eV": -2.13, "lower_mark_eV": -3.6, "upper_mark_eV": -0.7}, "Ga 4s": {"electrons_per_atom": 1.1, "centre_eV": -7.61, "lower_mark_eV": -8.9, "upper_mark_eV": -3.0}, "Ga 4p": {"electrons_per_atom": 2.5, "centre_eV": -3.49, "lower_mark_eV": -5.6, "upper_mark_eV": -0.7}}, "states_at_the_fermi_level_per_eV_per_atom": 0.87, "mean_states_per_eV_per_atom_in_ranges_from_the_fermi_level": {"−1.5 to 0 eV": 1.04, "−0.3 to 0 eV": 0.88, "0 to 0.3 eV": 0.92, "0 to 1.5 eV": 0.86}, "shares_at_the_fermi_level_percent": {"Nb 4d": 43, "Co 3d": 39, "Ga 4p": 11, "Ga 4s": 1, "the rest": 6}, "states_at_the_fermi_level_per_eV_per_atom_of_its_element": {"Nb 4d": 0.92, "Co 3d": 0.84, "Ga 4s": 0.039, "Ga 4p": 0.5}}, "ground_state": {"method": "r²SCAN", "program": "our DFT code", "energy_above_hull_meV_per_atom": 149, "magnetic_order": "none"}, "notes_on_the_results": {"notes": ["Within 1.5 eV of the Fermi level the density of states, per eV and atom and averaged over about 0.1 eV, is highest (1.32) at −1.25 eV. Within 1.5 eV of the Fermi level it is lowest (0.69) at the upper end of that range."]}, "run_times": {"this_property": ["Our DFT code, r²SCAN single point with density of states (5 atoms, 12×12×12 k-mesh, 21×21×21 k-mesh for the density of states): 29 s on 16 vCPUs (AMD EPYC)."]}}